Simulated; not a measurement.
{"formula": "RbZn2(HPO4)(PO4)", "space_group": "P-1", "property": "point defect", "of": {"defect": "O vacancy", "site": ["O", "2i", 0.1475, 0.6116, 0.8823]}, "method": {"name": "r²SCAN supercell at one k-point, searched from several starting structures in PBEsol, corrected for its size, and set against HSE06's band edges", "program": "VASP 6.6.1, with our DFT code for the band edges and the permittivity, and pydefect 0.10.1 for the correction", "known_error": "Seven anion vacancies' levels were 0.6 eV from measured ones on average; formation energies were 0.5 eV off for Schottky and Frenkel pairs, nearly all in halides, and a like calculation of neutral oxygen vacancies was 0.8 eV off."}, "notes": ["The remaining notes are on the crystal's structure and ground state.", "The gap in r²SCAN is typically 20 to 30% too narrow, by our tests."], "caution": "Some of these results are doubtful; see the notes after them.", "structure": {"cell": {"a": 5.237, "b": 8.87, "c": 9.76, "alpha": 75.36, "beta": 77.3, "gamma": 73.74}, "sites": [["Rb", "2i", 0.2079, 0.2064, 0.3213], ["Zn", "2i", 0.1144, 0.1166, 0.7734], ["Zn", "2i", 0.3094, 0.3887, 0.8883], ["H", "2i", 0.44, 0.5797, 0.5963], ["P", "2i", 0.17, 0.7443, 0.9506], ["P", "2i", 0.3876, 0.7471, 0.3862], ["O", "2i", 0.0282, 0.2686, 0.9021], ["O", "2i", 0.0706, 0.9046, 0.8528], ["O", "2i", 0.0849, 0.7971, 0.3863], ["O", "2i", 0.1475, 0.6116, 0.8823], ["O", "2i", 0.4285, 0.6951, 0.5493], ["O", "2i", 0.4557, 0.7265, 0.9757], ["O", "2i", 0.4732, 0.3983, 0.6844], ["O", "2i", 0.4834, 0.1119, 0.6801]], "relaxed_in": "r²SCAN", "starting_structure": "a measured one from the Crystallography Open Database"}, "values": {"host_band_gap_eV": 5.96, "stable_charges": [2, 0], "further_charges_may_be_stable": true, "transition_levels": [{"charges": "+2/0", "above_valence_band_eV": 2.34, "below_conduction_band_eV": 3.62}], "formation_energy_with_fermi_level_at_valence_band_top_eV": {"+2": -2.31, "+1": 0.63, "0": 2.37}, "formation_energy_with_fermi_level_in_mid_gap_eV": 2.37, "growth_for_these_energies": {"favours_the_defect": "most", "chemical_potentials_from_elements_at_0_K_eV": {"O": -1.95}, "in_equilibrium_with": ["H₂ gas at 1000 K and 1 bar", "solid RbZn₄(PO₄)₃ (structure by analogy)", "solid RbZnPO₄ from the Materials Project", "solid Rb₂Zn₃(P₂O₇)₂ from the Materials Project"]}, "opposite_growth": {"chemical_potentials_from_elements_at_0_K_eV": {"O": -1.1}, "in_equilibrium_with": ["O₂ gas at 1000 K and 1 bar"], "adds_to_formation_energy_eV": 0.85}}, "ground_state": {"method": "r²SCAN", "program": "our DFT code", "energy_above_hull_meV_per_atom": 0, "magnetic_order": "none"}, "notes_on_the_results": {"notes": ["From another starting structure this defect rearranged the whole cell, so a lower form exists, its energies are upper limits, and its levels may be wrong.", "Charges from +2 to 0 were calculated, in a supercell of 84 atoms whose images lie 11.4 Å apart. There, at one mean-value k-point, away from Γ, VASP relaxed eight defect structures with PBEsol, and then, with r²SCAN, the best at each charge that the defect held. A relaxation stops, often at its first step in the second functional, once it is predicted to gain under 4 meV more in the first or 8 meV in the second, and that gain is counted. One that runs out of steps may have up to 50 meV left. The size correction (after Kumagai and Oba) uses a static permittivity of 5.0 to 5.9 by axis. Of two sites it is on the one that is lowest at a charge of +2, by 1.56 eV in PBEsol. Its other charges were started only there, and on another site its levels may differ. Of the eight sites that O has, only three were calculated.", "Aligned by the mean electrostatic potential, HSE06's valence-band top lies 0.91 eV below r²SCAN's, and its conduction-band bottom 0.40 eV above r²SCAN's, whose gap is 4.65 eV with the supercell's settings. Unless it is said below, a deep level stays put while those edges move, so its depth changes by that edge's shift.", "The level (+2/0) takes more than one electron at once (negative U), and there the charge +1 lies 0.60 eV higher.", "At a charge of +2, one P atom nearby moves 1.4 Å away from the site, and then has 4 O at 1.50 to 1.69 Å. At a charge of 0, its nearest P (at first 1.53 Å away) moves about 0.25 Å inwards.", "At a charge of 0 at least one starting structure didn't settle, or rearranged the whole cell, and is left out. It didn't settle on every site, so a lower one may have been missed. No run was made at a negative charge, since the search stops where PBEsol shows no level of the defect's own for more electrons, so such a state isn't ruled out.", "H₂ and O₂ are taken as no richer than at 1000 K and 1 bar, and all else is at 0 K. With the Fermi level less than 1.15 eV above the valence-band top its energy is below zero, so it would form until it had pushed the Fermi level back.", "Only the nearest neighbours are listed, so longer bonds may be left out. HSE06 often makes so wide a gap too narrow, by a few tenths of an eV or, in the widest, by over 2 eV, so levels may lie further from one edge or both than is given, and one just inside the true gap may be missed. The edges' error also passes into the formation energies of charged states, and of those with a shallow or localised carrier."]}, "run_times": {"this_property": ["Our DFT code, r²SCAN single point (28 atoms, 24 k-points): 17 s on 4 vCPUs (AMD EPYC).", "Our DFT code, HSE06 single point with band energies (28 atoms, 18 k-points, bands at 1 k-point): 3.2 min on 16 vCPUs (AMD EPYC).", "Our DFT code, r²SCAN single point with band energies (28 atoms, 56 k-points, bands at 4 k-points): 9 s on 16 vCPUs (AMD EPYC).", "Our DFT code, r²SCAN DFPT Γ-point phonons, permittivity and Born charges with their ground state (28 atoms, 24 k-points, further k-points of its own for the field's response): 86 s on 16 vCPUs (AMD EPYC).", "pydefect, finite-size charge corrections, 8 runs: 2 to 3 s each on 4 vCPUs (AMD EPYC), summing to 19 s.", "Its runs, timed or not, include those on the perfect crystal, and any on an element, but not those behind its hull of competing phases."]}}